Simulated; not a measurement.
{"formula": "CsBeAsO4", "space_group": "Pna2_1", "property": "spontaneous polarisation and its reversal", "method": {"name": "r²SCAN, by the Berry phase along a path from a relaxed non-polar structure, at 0 K", "program": "The DFT code, with our own scripts for that structure, the path, the branch and the barrier", "known_error": "In our tests on 22 ferroelectric phases, the polarisation at 0 K was typically 28% from the one measured at finite temperature and usually too high, by half or more in all five with barriers under 5 meV per atom. At worst it was 6.6 times the measured one in SrBi₂Ta₂O₉ and 3.5 times in Sn₂P₂S₆, or 1.9 and 2.3 times other published values, which we took up only after seeing those misses. No measurement tests the barrier or the field."}, "notes": ["The polarisation is the change from the reference, a non-polar structure halfway to the reversed crystal, on the one branch that the Berry phase follows over 7 points of a path from there to the crystal, which are interpolated and not relaxed. It is the charge that this route carries, and one that moves other atoms, or turns whole molecules, can give another size or the opposite sign.", "The reference was relaxed with its symmetry held, and is given with its own axes, origin and order of sites.", "The reference is the top of the path. Another route could be easier.", "The ideal field comes from the path's steepest slope of the energy against the polarisation, with the whole crystal turning over at once. Real crystals switch at far lower fields, by moving the walls between domains, if they don't break down first.", "Of six far references that were found, DFT was given only the two that a learned potential, PET-OMat, chose after relaxing each itself. No value here is the potential's.", "References were sought only in the crystal's primitive cell. An antipolar order that needs a larger cell wasn't tried, and could lie far lower, even below the crystal.", "The remaining notes are on the crystal's structure and ground state.", "The gap in r²SCAN is typically 20 to 30% too narrow, by our tests."], "caution": "Some of these results are doubtful; see the notes after them.", "structure": {"cell": {"a": 9.412, "b": 8.846, "c": 5.167}, "sites": [["Cs", "4a", 0.0061, 0.1826, 0], ["Be", "4a", 0.1706, 0.405, 0.4993], ["As", "4a", 0.1742, 0.5858, 0.9977], ["O", "4a", -0.0001, 0.6225, 0.9823], ["O", "4a", 0.2228, 0.4464, 0.7921], ["O", "4a", 0.2239, 0.538, 0.3003], ["O", "4a", 0.2416, 0.2445, 0.4081]], "relaxed_in": "r²SCAN", "starting_structure": "a measured one from the Crystallography Open Database"}, "values": {"spontaneous_polarisation_μC_per_cm2": 1.5, "switching_barrier_upper_bound_meV_per_atom": 12.2, "polar_well_depth_upper_bound_meV_per_atom": 12.2, "ideal_switching_field_upper_bound_MV_per_cm": 128, "its_components_along_the_axes_μC_per_cm2": {"c": 1.5}, "quanta_between_branches_μC_per_cm2": {"c": 19.2}, "shifts_along_the_polarisation_Å": {"Cs": 0.02, "Be": 0.02, "As": 0.01, "O1": -0.07, "O2": 0.26, "O3": 0.27, "O4": -0.45}, "reference_band_gap_eV": 4.85, "reference_energy_above_the_crystal_meV_per_atom": 12.2, "reference_structure": {"space_group": "Pnma", "cell": {"a": 8.873, "b": 5.324, "c": 9.252}, "sites": [["Cs", "4c", 0.0145, 0.25, 0.2005], ["Be", "4c", 0.322, 0.25, 0.9024], ["As", "4c", 0.1902, 0.25, 0.5712], ["O", "4c", 0.0042, 0.25, 0.5929], ["O", "4c", 0.2788, 0.25, 0.7304], ["O", "8d", 0.2488, 0.0032, 0.9789]]}}, "ground_state": {"method": "r²SCAN", "program": "dft", "energy_above_hull_meV_per_atom": 0, "magnetic_order": "none"}, "notes_on_the_results": {"notes": ["The shifts of the crystal's sites run from the reference to the crystal, and are measured from the mean of the O atoms. The largest shift in any direction is 0.64 Å, of O.", "The path has a gap at every point that was calculated.", "Another reference, in space group Pnma, lies 307 meV per atom above the crystal. Its unrelaxed path's barrier is 307 meV per atom. By that route the polarisation would be 78.5 μC/cm² along +c, since other atoms end in other places, and so more or less charge is carried across the crystal.", "The search went on to far references, which take a large shear, or a shift of over 1.2 Å for some atom or 0.56 Å as a root mean square. Their paths' values are printed only for comparison, since a real crystal may well not switch by so long a route.", "A far one, in space group Cmcm, lies 649 meV per atom above the crystal. Its unrelaxed path's barrier is 649 meV per atom, and it carries 1.5 μC/cm².", "A far one, in space group Pnna, lies 813 meV per atom above the crystal. Its unrelaxed path's barrier is 813 meV per atom, and it carries 56.2 μC/cm²."]}, "run_times": {"this_property": ["r²SCAN relaxation, 7 runs (28 atoms): from 8 s (24 k-points, 2 steps) to 21 s (24 k-points, 14 steps) on 16 vCPUs (AMD EPYC), summing to 1.8 min.", "r²SCAN single point, 4 runs (28 atoms): from 11 s to 13 s (both of those: 90 k-points) on 16 vCPUs (AMD EPYC), summing to 47 s.", "r²SCAN single point (14 atoms, 180 k-points): 14 s on 4 vCPUs (AMD EPYC).", "r²SCAN single point with band energies, 3 runs (28 atoms): from 14 s (24 k-points, bands at 35 k-points) to 19 s (60 k-points, bands at 87 k-points) on 16 vCPUs (AMD EPYC), summing to 48 s.", "r²SCAN single point with band energies, 5 runs: from 8 s (14 atoms, 48 k-points, bands at 4 k-points) to 24 s (28 atoms, 60 k-points, bands at 4 k-points) on 4 vCPUs (AMD EPYC), summing to 77 s.", "r²SCAN single point with Berry-phase polarisation, 21 runs (28 atoms): from 18 s to 36 s (both of those: 63 k-points) on 4 vCPUs (AMD EPYC), summing to 9.4 min.", "r²SCAN single point with Berry-phase polarisation, 21 runs (28 atoms, 96 k-points): 13 to 23 s each on 16 vCPUs (AMD EPYC), summing to 6.2 min.", "The learned potential PET-OMat, screening of polarisation-switching paths (28 atoms, 6 paths): 46 s on 4 vCPUs (AMD EPYC).", "Together these used 3.3 vCPU-hours."]}}